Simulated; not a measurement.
{"formula": "VS2", "space_group": "P6_3/mmc", "property": "relaxed structure and formation energy", "method": {"name": "r²SCAN+rVV10", "program": "dft", "known_error": "On layered crystals in our tests, it missed measured formation enthalpies by 0.08 eV per atom and volumes by 1.9% on average. Its competing phases and elements may have used any of our builds. Put on one zero, their energies agreed within 0.13 meV per atom in nine of ten, but about one magnetic run in fifty ended in another state."}, "notes": ["The hull is built from a list of measured and predicted phases of these elements, in the same method. Most of those were relaxed by a learned potential and then loosely by DFT, which in a few left the potential's cell as it was.", "In our tests the cohesive energies of 22 transition metals missed by 0.4 eV per atom on average, and a compound carries its elements' errors in proportion.", "The formation energy is relative to bcc V and orthorhombic S₈.", "r²SCAN+rVV10 can choose the wrong magnetic order, or give one to a crystal that really has none."], "caution": "Some of these results are doubtful; see the notes after them.", "values": {"formation_energy_eV_per_atom": -1.008, "energy_above_hull_meV_per_atom": 56, "cohesive_energy_eV_per_atom": 4.7, "band_gap_eV": 0.11, "gap_is_direct": false, "least_direct_gap_eV": 0.25, "density_g_per_cm3": 3.27, "volume_Å3_per_atom": 19.49, "magnetic_order": "antiferromagnetic", "kind_of_order_is_decided_in_this_method": true, "net_moment_μB_per_formula_unit": 0.0, "dimensions_of_bonding": 2, "is_polar": false, "nearest_neighbours_Å": {"V–S": 2.36}, "neighbours": {"V": "6 S at 2.36 Å [VS₆ octahedron]", "S": "3 V at 2.36 Å"}, "shortest_distances_of_other_pairs_Å": {"V–V": 3.25}, "lowest_mixture_of_other_formulas": [{"formula": "V5S8", "space_group": "C2/m", "share_of_atoms": 0.722, "formation_energy_eV_per_atom": -1.218, "structure_is_from": "the Materials Project"}, {"formula": "VS4", "space_group": "C2/c", "share_of_atoms": 0.278, "formation_energy_eV_per_atom": -0.661, "structure_is_from": "the Materials Project"}], "energy_above_that_mixture_meV_per_atom": 56}, "structure": {"cell": {"a": 3.247, "c": 12.808}, "sites": [["V", "2a", 0, 0, 0], ["S", "4f", "1/3", "2/3", 0.1113]], "relaxed_in": "r²SCAN+rVV10", "before_relaxation": {"source": "a calculated one from the Alexandria database", "space_group": "P6_3/mmc", "cell": {"a": 3.206, "c": 11.818}, "sites": [["V", "2a", 0, 0, 0], ["S", "4f", "1/3", "2/3", 0.1215]]}}, "notes_on_the_results": {"notes": ["DFT reaches this structure both by itself and after a learned potential has taken the relaxation's first steps. No distortion of lower symmetry was looked for, except any that an order of spins or orbitals brings, so the crystal may be unstable against one.", "Through its 6 S, V shares edges with 6 V.", "The strongest bonds, judged by their lengths, form layers, and the shortest contact between those is S–S at 3.55 Å.", "Another structure of this formula, one from the Materials Project in space group P6_3/mmc too but with its atoms arranged differently, lies 42 meV per atom below the crystal. That structure has a formation energy of −1.050 eV per atom and 17.7 Å³ per atom, and is listed with 6 atoms in its primitive cell. On its own mesh of k-points, that structure's gap is 0.1 eV in r²SCAN+rVV10 (a full calculation may find another magnetic order, and a gap that differs by about 1 eV).", "The band gap is indirect, from A to L. The least direct gap lies at A.", "Calculated moments can open a gap as narrow as this crystal's in one that is really a metal, as r²SCAN's do in TaSe₂, though a real gap may also be wider."]}, "run_times": {"relaxation_and_ground_state": ["The learned potential PET-OMat, first guess at the structure, which DFT may not use (6 atoms): 7 s on 4 vCPUs (AMD EPYC).", "r²SCAN+rVV10 single point, 13 runs: from 4 s (6 atoms, 98 k-points, spin-polarised) to 14 s (6 atoms, 576 k-points, spin-polarised, light settings) on 4 vCPUs, summing to 80 s.", "r²SCAN+rVV10 single point, 9 runs (spin-polarised, light settings): from 7 s (12 atoms, 242 k-points) to 17 s (24 atoms, 108 k-points) on 16 vCPUs (Intel Xeon), summing to 1.8 min.", "r²SCAN+rVV10 relaxation, 10 runs (spin-polarised): from 5 s (6 atoms, 243 k-points, 2 steps) to 92 s (24 atoms, 108 k-points, 8 steps) on 16 vCPUs (Intel Xeon), summing to 6.0 min.", "r²SCAN+rVV10 relaxation (6 atoms, 243 k-points, spin-polarised, 6 steps): 10 s on 4 vCPUs (AMD EPYC).", "r²SCAN+rVV10 single point with band energies, 3 runs (6 atoms, 1,024 k-points, spin-polarised): from 5 s (bands at 15 k-points) to 9 s (bands at 36 k-points) on 16 vCPUs, summing to 21 s.", "Together these used 2.3 vCPU-hours."]}}